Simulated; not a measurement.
{"formula": "Zn4Si2O7(OH)2·H2O", "space_group": "Imm2", "property": "the elastic constants, and the bulk, shear and Young's moduli", "method": {"name": "small strains, starting from the crystal as relaxed in LDA", "program": "our DFT code", "run_in": "LDA", "as_run": ["Our DFT code strained the relaxed crystal, in LDA."], "in_general": "The cell is strained slightly along each independent direction, its atoms are relaxed, and the elastic constants are read from the stresses, in the ground state's own method and magnetic order. The moduli are Hill's means for a dense polycrystal at 0 K. They say how a perfect crystal gives at first, and nothing of when it yields or breaks. Our DFT code, VASP or ABINIT gives the forces and stresses, and our own scripts fit the constants to them. Outside our DFT code they also relax the atoms, and they correct VASP's stress for its cutoff."}, "notes": ["Our DFT code strained the relaxed crystal, in LDA."], "caution": "Some of these results are doubtful; see the notes after them.", "values": {"bulk_modulus_in_GPa": null, "shear_modulus_in_GPa": null, "Young's_modulus_in_GPa": null}, "structure": {"cell": {"a": 8.292, "b": 10.646, "c": 4.964}, "sites": [["Zn", "8e", 0.2059, 0.1593, 0], ["H", "4c", 0.3848, 0, 0.1833], ["H", "4c", 0.4089, 0, 0.6548], ["Si", "4d", 0, 0.1458, 0.5073], ["O", "2a", 0, 0, 0.6056], ["O", "2b", 0, 0.5, 0.0261], ["O", "4c", 0.3121, 0, 0.026], ["O", "4d", 0, 0.1604, 0.1836], ["O", "8e", 0.1628, 0.2061, 0.6327]], "relaxed_in": "LDA", "starting_structure": "a measured one from the Crystallography Open Database"}, "notes_on_the_results": {"notes": ["Stiffness: a strain of about 1% moves atoms by up to 0.74 Å, too far for the stresses to be taken as linear in it, so there are no reliable elastic constants. The crystal is very soft along that motion, or unstable. Atoms of the site H1 move furthest, one of them roughly along [10−2], under the strain ε₂ = −1%, ε₅ = +1.5% (x along a and y in the plane of a and b).", "A linear fit to the stresses all the same gives, in GPa, C₁₁ = 124, C₁₂ = 85.3, C₁₃ = 60.2, C₂₂ = 153, C₂₃ = 57.8, C₃₃ = 118, C₄₄ = 17.5, C₅₅ = −18.1, C₆₆ = 21.6 (atoms relaxed under strains of about 1%, x along a and y in the plane of a and b). By those the crystal would be mechanically unstable. These numbers may be far off, and don't count as results."]}, "run_times": {"this_calculation": ["Our DFT code, LDA relaxation in a fixed cell for the elastic constants, 6 runs (20 atoms, 96 k-points): from 22 s (7 steps) to 82 s (15 steps) on 16 vCPUs, summing to 4.4 min."]}}